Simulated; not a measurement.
{"formula": "YIn2Al", "space_group": "P4/mmm", "property": "orbital make-up of the electronic states", "method": {"name": "r²SCAN, with Löwdin's projections of the states", "program": "our DFT code", "known_error": "In our tests on 61 crystals, our DFT code and VASP agreed within 0.05 eV on a centre and 1 point on a share nine times in ten, but another choice of orbitals often changes a share by 10 to 60% of itself, and typically moves a centre by 0.1 eV, or by 0.3 for an early metal's d and 0.7 for a metal's p."}, "notes": ["Our DFT code projects the states on free atoms' orbitals, made orthogonal by Löwdin's method, and our own script averages over energy, so counts and shares are approximate.", "A shell's centre is the mean energy of the middle 80% of its filled states, over all its element's atoms, and its marks are the means around their 10% and 90% points. Its count includes its share of the bonds, so a formally empty shell has one too.", "Energies are from the Fermi level, and states are counted down to −17 eV. A shell may have gaps between its marks, so its centre is a mean and needn't be a level. Weight in a distant band can pull a mark far out, and the centre too.", "Densities of states are of both spins, and are converged to about 5%, except beside narrow peaks and in dips. Those at the Fermi level are averaged over about 0.1 eV, so beside a steep edge they take in its tail.", "The rest of the states lies in shells that aren't named, such as most elements' outer s, or in no orbital, as between the atoms. Most metals' empty p shells aren't projected on, so their neighbours' counts and shares take in part of that weight.", "The d shell of Y is wide enough to take in part of the neighbours' states, so its weight in the filled states and at the Fermi level can be too high.", "These states are calculated without spin–orbit coupling, which would split In 5p."], "structure": {"cell": {"a": 4.477, "c": 4.532}, "sites": [["Y", "1a", 0, 0, 0], ["In", "2e", 0, 0.5, 0.5], ["Al", "1c", 0.5, 0.5, 0]], "relaxed_in": "r²SCAN", "starting_structure": "a calculated one from the Alexandria database"}, "values": {"filled_shells": {"Y 4d": {"electrons_per_atom": 2.5, "centre_eV": -2.33, "lower_mark_eV": -5.9, "upper_mark_eV": -0.5}, "In 5s": {"electrons_per_atom": 1.1, "centre_eV": -5.84, "lower_mark_eV": -8.7, "upper_mark_eV": -2.2}, "In 5p": {"electrons_per_atom": 2.0, "centre_eV": -3.3, "lower_mark_eV": -7.3, "upper_mark_eV": -0.9}, "Al 3p": {"electrons_per_atom": 1.9, "centre_eV": -3.1, "lower_mark_eV": -7.4, "upper_mark_eV": -0.8}}, "states_at_the_fermi_level_per_eV_per_atom": 0.45, "mean_states_per_eV_per_atom_in_ranges_from_the_fermi_level": {"−1.5 to 0 eV": 0.41, "−0.3 to 0 eV": 0.41, "0 to 0.3 eV": 0.39, "0 to 1.5 eV": 0.43}, "shares_at_the_fermi_level_percent": {"Y 4d": 30, "In 5p": 28, "Al 3p": 16, "In 5s": 14, "the rest": 13}, "states_at_the_fermi_level_per_eV_per_atom_of_its_element": {"Y 4d": 0.54, "In 5s": 0.12, "In 5p": 0.25, "Al 3p": 0.28}}, "ground_state": {"method": "r²SCAN", "program": "our DFT code", "energy_above_hull_meV_per_atom": 55, "magnetic_order": "none"}, "notes_on_the_results": {"notes": ["Within 1.5 eV of the Fermi level the density of states, per eV and atom and averaged over about 0.1 eV, is highest (0.63) at −1.40 eV. Within 1.5 eV of the Fermi level it is lowest (0.27) at +0.35 eV."]}, "run_times": {"this_property": ["Our DFT code, r²SCAN single point with density of states (4 atoms, 8×8×8 k-mesh, 15×15×15 k-mesh for the density of states): 22 s on 4 vCPUs (AMD EPYC)."]}}